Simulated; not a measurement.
{"formula": "La2InGe2", "space_group": "P4/mbm", "property": "Bader charges", "method": {"name": "r²SCAN, with Bader's analysis of the density", "program": "our DFT code", "known_error": "In our tests on over 100 crystals, our DFT code's and VASP's mean charges of an element differed by 0.01 e in the median, and by about 0.3 e at most, in perchlorates, where our DFT code's match a calculation with all the electrons."}, "notes": ["A Bader charge is not an oxidation state: in a salt it's usually smaller, and in an alloy it also counts how the atoms share the space.", "Our own script averages the atoms' charges, and gives any maximum of the density on a bond between two like atoms of a non-metal or metalloid to those atoms.", "Electrons between the atoms, as in an electride, count as an atom's unless the density has a maximum there."], "caution": "The crystal's structure or ground state is in some doubt; see the notes after the results.", "values": {"mean_charges_e": {"La": 1.4, "In": -0.4, "Ge": -1.2}, "mean_basin_volumes_Å3": {"La": 24.1, "In": 30.5, "Ge": 27.1}}, "structure": {"cell": {"a": 7.729, "c": 4.446}, "sites": [["La", "4g", 0.1809, 0.6809, 0], ["In", "2b", 0, 0, 0.5], ["Ge", "4h", 0.3848, 0.8848, 0.5]], "relaxed_in": "r²SCAN", "starting_structure": "a calculated one from the Materials Project"}, "ground_state": {"method": "r²SCAN", "program": "our DFT code", "energy_above_hull_meV_per_atom": 0, "magnetic_order": "none"}, "notes_on_the_results": {"notes": ["The remaining notes are on the crystal's structure and ground state.", "Learned potentials relaxed some other structures of this formula and put them higher, and DFT didn't calculate them, so one may still be lower."]}, "run_times": {"this_property": ["Our DFT code, r²SCAN single point with Bader charges (10 atoms, 350 k-points): 26 s on 4 vCPUs (AMD EPYC)."]}}